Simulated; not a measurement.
{"formula": "CeNi5Si2", "space_group": "Immm", "property": "electric field gradients and quadrupole couplings", "method": {"name": "r²SCAN", "program": "our DFT code", "known_error": "In our tests on 74 crystals, none a known magnet or with a U, 83 quadrupole couplings lay typically 10% from the measured ones, but small ones can be far off, and in four salts with nearly degenerate d orbitals Fe's Mössbauer splittings were mostly 1.6 to 3 times too large."}, "notes": ["The gradients are for atoms at rest. Vzz is the tensor's principal value of largest size. A coupling is the size of eQVzz/h, for the isotope's tabulated quadrupole moment Q (Stone, IAEA, INDC(NDS)-0833, 2021). A site's number counts its element's sites in the structure's order.", "Spin–orbit coupling is left out, which can move the gradients at and beside Ce. In our tests it moved some heavy elements' by next to nothing, and Bi's in Bi₂Se₃ by over half.", "The gradients are those of the magnetic state, whose order, uneven filling of the orbitals or slight distortion can give a site a gradient or an asymmetry that the structure's symmetry forbids. Where it makes a site's atoms differ, the largest is given. An NQR line leaves out the hyperfine field of that order, which would split it.", "The remaining notes are on the crystal's structure and ground state.", "r²SCAN leaves the 4f electron of trivalent Ce at the Fermi level, which can make an insulator a metal. A partly filled 4f shell has several states in r²SCAN, and a calculation can end in one that is up to 0.1 eV per atom above the lowest.", "r²SCAN can give a metal moments that are too large, or that the real one lacks, and can choose the wrong order."], "caution": "Some of these results are doubtful; see the notes after them.", "structure": {"cell": {"a": 3.643, "b": 6.484, "c": 9.129}, "sites": [["Ce", "2a", 0, 0, 0], ["Ni", "2d", 0.5, 0, 0.5], ["Ni", "8l", 0, 0.1876, 0.3509], ["Si", "4j", 0.5, 0, 0.2585]], "relaxed_in": "r²SCAN", "starting_structure": "a calculated one from the Alexandria database"}, "values": {"sites": {"Ce": {"Vzz_1e21_V_per_m2": null}, "Ni1": {"Vzz_1e21_V_per_m2": -0.98, "asymmetry": 0.7, "Vzz_axis": "along c (towards a neighbouring Si)", "isotope": "61Ni", "quadrupole_coupling_size_MHz": 3.85, "highest_NQR_line_MHz": 2.08}, "Ni2": {"Vzz_1e21_V_per_m2": -1.15, "asymmetry": 0.86, "Vzz_axis": "at 57° to its shortest bond (to Si)", "isotope": "61Ni", "quadrupole_coupling_size_MHz": 4.51, "highest_NQR_line_MHz": 2.51}, "Si": {"Vzz_1e21_V_per_m2": 1.87, "asymmetry": 0.42}}}, "ground_state": {"method": "r²SCAN", "program": "our DFT code", "energy_above_hull_meV_per_atom": 59, "magnetic_order": "antiferromagnetic"}, "notes_on_the_results": {"notes": ["In 10²¹ V/m², Vzz comes out as −6.18 (asymmetry 0.40) at Ce. That isn't given as a value, since the f shell may be partly filled, and this calculation can't be relied on for which of its orbitals are filled.", "By Löwdin's projections, Ni1's d orbitals hold 8.89 electrons, and dxy + dx²−y² − (dxz + dyz)/2 − dz² is +0.08, with z along the axis of Vzz; Ni2's d orbitals hold 8.86 electrons, and dxy + dx²−y² − (dxz + dyz)/2 − dz² is +0.03, with z along the axis of Vzz. These counts move charge from anions to cations, so they compare only between sites with like neighbours, and to about 0.03 electron. A positive imbalance makes Vzz more positive, but uneven p orbitals, which aren't counted, often outweigh it.", "The gradient at Ni1 and Ni2 is less sure than the known error says. In our repeats of gradients over 0.3 × 10²¹ V/m² that passed our other checks, our DFT code's and VASP's sizes differed by over a quarter at 17 of 48 sites of Ni and 12 of 44 of Ir, against 4% of all others.", "At Si, a coarser mesh of k-points may change the gradient by up to a quarter, or by 0.04 × 10²¹ V/m² where it is small.", "Where the asymmetry is near 1, Vzz's sign and axis say little."]}, "run_times": {"this_property": ["Our DFT code, r²SCAN single point with electric field gradients, 2 runs (16 atoms, spin-polarised): 2.1 min (504 k-points) and 3.9 min (1,089 k-points) on 16 vCPUs (Intel Xeon).", "Our DFT code, r²SCAN single point (16 atoms, 576 k-points, spin-polarised): 60 s on 16 vCPUs (AMD EPYC).", "Together these used 1.9 vCPU-hours."]}}